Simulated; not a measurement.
{"property": "capture of carriers at a defect's level", "host": "β-Si₃N₄", "formula": "Si3N4", "space_group": "P6_3/m", "defect": "Nb on a site of Si", "symbol": "Nb_Si", "level": "(0/-1)", "series": ["Capture at the levels of Nb_Si in β-Si₃N₄", "Capture at the (0/-1) level of Nb_Si in β-Si₃N₄, alone and with a neighbouring defect", "Capture at the (0/-1) level of defects on a site of Si in β-Si₃N₄", "Capture at the (0/-1) level of Nb on a cation's site, in several hosts"], "method": "Every value is calculated by DFT, and not measured, in our plane-wave PAW DFT code. Each is under its method's name: the screened hybrid HSE06; DD-r²SCAN, which is r²SCAN with a share of 1/ε∞ = 0.248 of unscreened exact exchange; the middle-range hybrid HISS; or plain r²SCAN, whose gap is too narrow. The cell has 168 sites, on r²SCAN's lattice, with one mean-value k-point and smooth cutoffs centred on 480 eV (HSE06 and HISS) and 510 eV (DD-r²SCAN and r²SCAN). Each charge's start came from a search of many sites, shapes and spins in r²SCAN and HSE06. HSE06 relaxed those starts. To find two states that a downhill path joins, one charge's structure is then given the other charge and relaxed. Each method relaxed both states at those spins, and followed each along the line through the minima, with closed shells kept unpolarised. Lower electronic states were searched for at both minima's structures, and not at the other points. The points take a looser SCF tolerance than the default, which moved a test's energy by under 0.2 meV. Where the carrier leaves its orbital on the defect, the difference of the two curves is extended as a straight line. Levels have Kumagai and Oba's correction (Phys. Rev. B 89, 195205), and count from that method's own band edges. The ions beyond the cell are added, as a second vibration that a point charge displaces, to the relaxation energies, Huang–Rhys factors, light, barriers and cross-sections. Cross-sections follow Alkauskas, Yan and Van de Walle (Phys. Rev. B 90, 075202), on each method's anharmonic curves. All take HSE06's electron–phonon coupling with the bands within 26 meV of the edge, uncorrected for the cell's charge, and a point charge's Sommerfeld factor at HSE06's harmonic mean mass. That analysis is by our own code. There is no spin–orbit coupling, dispersion term, vibrational entropy or narrowing of the gap by vibrations.", "lab_check": {"result": "This kind missed most of the marks that were set before it was compared with measurements. Only its levels passed. The figures are HSE06's, mostly for Si, Ge and GaN, and no gate oxide or silicon nitride was checked.", "levels": "Passed in HSE06 and DD-r²SCAN, and missed in the other two. 55 of 57 were found, and missed by 0.13 eV on average (10% of the gap), and by up to 0.67. DD-r²SCAN's missed by 0.13, HISS's by 0.18 and r²SCAN's by 0.28. Differences within a host missed by 0.14 eV, which is 90% of their mean size, though those over 0.2 eV had the right sign in 93% of pairs. The only three in oxides (Ga₂O₃ and ZnO) were all about 0.4 eV too shallow (34 to 71% of their depth). HSE06's gaps of GaN and AlN are 8% too narrow, and the other hybrids' 5 to 16% too wide. Oxides' gaps may be further off.", "relaxation_energies": "Missed. 20 were too large by 0.17 eV on average (53% of the measured mean), as an offset and not a factor, and the other hybrids' were larger still. In GaN about 0.07 eV of that comes from how the measured ones are defined. Changes within a host were good to 28%, and those over 0.1 eV had the right sign in 96% of pairs. Ten phonon energies were 37% too low, largely as they leave out the ions beyond the cell.", "light": "Missed. All 16 energies were too low, by 0.45 eV on average (17%; DD-r²SCAN's missed by 12% and HISS's by 11%) and by up to 1.3 in ZnO, though changes over 0.2 eV within a host all had the right sign. Ten widths in GaN were within 11% on average, but their order was unreliable.", "cross_sections": "Missed badly. 30 of 44 got a value. The 16 that release under three times their relaxation energy were off by a median factor of 10, and by up to 10⁵. The other 14 were off by a median factor of about 6,000, and by up to 10¹⁰ or more, nearly all too low, as were all 7 at attractive centres.", "barriers": "Missed. The cross-sections' own had a value for only 11, which missed by 0.02 eV on average, or as much as their size. Of the 16 classical barriers on the curves, 8 were under 0.1 eV, and the rest were 0.12 to 2.3 eV. So a high barrier or a small cross-section here doesn't show that the real capture is slow."}, "known_error": "A random sample, of 69 levels of 25 defects, was repeated in HSE06 in a cell about twice as large, at one k-point. In gaps over 2 eV the levels moved by 0.3% of the gap on average, the relaxation energies by 1.5% of their mean and the barriers by 5% of theirs. In narrower gaps those were 1.3%, 7% and 27%, the last mostly in a few cases. Cross-sections typically moved under twofold, but at worst by over 10⁵ (in Ge). By the later, fuller set of those repeats, about one in nine distances between the minima, and one in seven Huang–Rhys factors, moved by 10% or more. Searching 26 crossings in all coordinates changed their barriers by about 20% of their mean, and lowered 5 by over 0.1 eV. In a small cell, VASP's HSE06 repeated 172 sums of the two relaxation energies to 0.3% of their mean in the wider gaps, and to 0.5% in the narrower. In one more it ended in another electronic state, and was 55% higher. A barrier that rests on an extended curve is rough. Searching 47 defects again, with three times the random moves, found a state that was over 0.1 eV lower at 5 of their 154 stable charges (3%), all in oxides.", "definitions": "Q is the mass-weighted distance along the straight line from the higher charge's minimum (x = 0) to the lower's (x = 1). A charge's relaxation energy is its energy at the other's structure above its own minimum. Its phonon energy is from the cell's curvature along Q about that minimum, and its Huang–Rhys factor counts the phonons in its relaxation. A barrier on the curves is the least classical energy at which the two states meet, with the carrier at its band's edge. Tunnelling or a crossing off the line can make a real activation energy far lower, and a repulsive centre's field adds to it. Marcus's is (released − λ)²/4λ, for the mean relaxation energy λ, where the two are within twofold. A capture is inverted if it releases more than the final charge's relaxation energy. Light's energies are vertical ones, between the level and that band's edge. They're given where they lie in the gap and both charges keep the carrier on the defect, and don't show that it glows. A width is at half height, for a Gaussian. It takes one vibration along the line for all those in the cell, and so is narrower than they would give wherever soft and stiff ones both take part. A cross-section is for direct capture by many phonons alone, into one final structure, and is the coefficient over √(3kT/m), with the density-of-states mass. It leaves out capture through excited or hydrogen-like states, other vibrations, Auger capture and light, so a real one can be far larger. The carrier is taken to be in its band, though many oxides trap holes by themselves. A host's atom between the sites, with an empty site beside it, has sometimes just swung aside by about 1 Å, with its bonds whole. A small v is a vacancy.", "band_gap_eV": {"HSE06": 5.77, "DD-r²SCAN": 6.95, "HISS": 6.62, "r²SCAN": 4.99}, "level_above_valence_band_eV": {"HSE06": 3.9, "DD-r²SCAN": 4.39, "HISS": 4.34, "r²SCAN": 3.33}, "distance_between_the_minima_u½Å": {"HSE06": 1.94, "DD-r²SCAN": 1.89, "HISS": 1.9, "r²SCAN": 1.92}, "longest_move_of_an_atom_Å": {"HSE06": 0.16, "DD-r²SCAN": 0.16, "HISS": 0.16, "r²SCAN": 0.16}, "part_of_each_relaxation_energy_from_ions_beyond_the_cell_eV": 0.21, "states": [{"charge": 0, "net_spin_μB": 1, "structure_in_HSE06": "One Nb lies on a 4-fold site of Si, with 5 N at 1.94 to 2.76 Å.", "relaxation_energy_eV": {"HSE06": 0.82, "DD-r²SCAN": 0.85, "HISS": 0.87, "r²SCAN": 0.79}, "phonon_energy_meV": {"HSE06": 37, "DD-r²SCAN": 39, "HISS": 39, "r²SCAN": 36}, "Huang_Rhys_factor": {"HSE06": 18.0, "DD-r²SCAN": 18.0, "HISS": 19.0, "r²SCAN": 18.0}}, {"charge": -1, "net_spin_μB": 2, "structure_in_HSE06": "One Nb lies 0.36 Å from a 4-fold site of Si, with 5 N at 1.96 to 2.60 Å.", "relaxation_energy_eV": {"HSE06": 0.82, "DD-r²SCAN": 0.86, "HISS": 0.88, "r²SCAN": 0.79}, "phonon_energy_meV": {"HSE06": 38, "DD-r²SCAN": 40, "HISS": 40, "r²SCAN": 37}, "Huang_Rhys_factor": {"HSE06": 18.0, "DD-r²SCAN": 18.0, "HISS": 18.0, "r²SCAN": 17.0}}], "electron_capture": {"reaction": "Nb_Si(0) + e⁻ → Nb_Si(-1)", "centre": "neutral", "energy_released_eV": {"HSE06": 1.87, "DD-r²SCAN": 2.56, "HISS": 2.29, "r²SCAN": 1.65}, "barrier_rests_on_an_extended_curve_in": "HSE06, DD-r²SCAN, HISS and r²SCAN", "Marcus's_barrier_eV": {"HSE06": 0.33, "DD-r²SCAN": 0.86, "HISS": 0.57, "r²SCAN": 0.24}, "emitted_light_eV": {"HSE06": 1.04, "DD-r²SCAN": 1.7, "HISS": 1.41, "r²SCAN": 0.86}, "its_width_at_0_K_eV": {"HSE06": 0.52, "DD-r²SCAN": 0.53, "HISS": 0.54, "r²SCAN": 0.51}, "absorbed_light_that_frees_the_carrier_eV": {"HSE06": 2.68, "DD-r²SCAN": 3.41, "HISS": 3.16, "r²SCAN": 2.44}, "doubts_on_the_cross_section": "The coupling along the line is very weak, as it is where symmetry forbids it, so other vibrations, or a band just past the edge, may carry the capture.", "direct_multiphonon_cross_section_at_300_K_cm²": {"HSE06": 2e-21, "DD-r²SCAN": "under 1e-24", "HISS": 3.9e-23, "r²SCAN": 1e-20}, "in_HSE06": {"coupling_eV_per_u½Å": 0.0004, "coupling_taken_at": "Nb_Si(-1)", "Sommerfeld_factor_at_300_K": 1.0, "coefficient_at_300_K_cm³_per_s": 2.7e-14, "cross_section_cm²": {"150 K": 1.3e-21, "450 K": 3.7e-21}, "its_activation_energy_near_300_K_eV": 0.03}}, "hole_capture": {"reaction": "Nb_Si(-1) + h⁺ → Nb_Si(0)", "centre": "attractive", "energy_released_eV": {"HSE06": 3.9, "DD-r²SCAN": 4.39, "HISS": 4.34, "r²SCAN": 3.33}, "barrier_rests_on_an_extended_curve_in": "HSE06, DD-r²SCAN, HISS and r²SCAN", "barrier_on_the_curves_eV": {"HSE06": "over 2.5", "DD-r²SCAN": "over 2.5", "HISS": "over 2.5"}, "Marcus's_barrier_eV": {"HSE06": "over 2.5", "DD-r²SCAN": "over 2.5", "HISS": "over 2.5", "r²SCAN": 2.06}, "emitted_light_eV": {"HSE06": 3.08, "DD-r²SCAN": 3.54, "HISS": 3.47, "r²SCAN": 2.55}, "its_width_at_0_K_eV": {"HSE06": 0.52, "DD-r²SCAN": 0.53, "HISS": 0.54, "r²SCAN": 0.51}, "absorbed_light_that_frees_the_carrier_eV": {"HSE06": 4.73, "DD-r²SCAN": 5.25, "HISS": 5.22, "r²SCAN": 4.12}, "doubts_on_the_cross_section": "In HSE06 the capture releases over three times its relaxation energy, where one vibration gives far too little, and other routes usually take over. An attractive centre often captures much faster through its hydrogen-like states.", "direct_multiphonon_cross_section_at_300_K_cm²": {"HSE06": "under 1e-24", "DD-r²SCAN": "under 1e-24", "HISS": "under 1e-24", "r²SCAN": "under 1e-24"}, "in_HSE06": {"coupling_eV_per_u½Å": 0.0036, "coupling_taken_at": "Nb_Si(0)", "Sommerfeld_factor_at_300_K": 21.0}}, "agreement_between_methods": {"the_level_lies": {"in the gap's upper half": "HSE06, DD-r²SCAN, HISS and r²SCAN"}, "the_lower_barrier_on_the_curves_is": {"the electron's": "HSE06, DD-r²SCAN, HISS and r²SCAN"}, "the_electron's_capture_is": {"inverted": "HSE06, DD-r²SCAN, HISS and r²SCAN"}, "the_hole's_capture_is": {"inverted": "HSE06, DD-r²SCAN, HISS and r²SCAN"}, "range_of_λ_among_the_hybrids_as_percent_of_its_mean": 6}, "atoms_in_HSE06": {"orbital_that_takes_the_carrier": "By Löwdin's projections at x = 0.5 and one k-point, which can make like atoms differ, it has 72% on Nb1 (mostly d), 6% on N2 (mostly p) and 6% on N1 (mostly p), and 1% on the half of the atoms that is furthest from the defect.", "bonds_and_near_distances_that_change_most_Å_from_0_to_-1": ["N5–Nb1 2.760 → 2.602", "N4–Nb1 2.021 → 2.127", "N2–Nb1 1.939 → 2.019", "N1–Nb1 1.939 → 2.019", "Si2–N2 1.706 → 1.666", "N1–Si1 1.706 → 1.666"], "columns": "atom | place at x = 0, in Å from the defect's middle | move to x = 1, in Å | moments at x = 0 and 1, in μB | Bader charges likewise", "nearest_atoms": ["Nb1 | 0.00 0.00 0.00 | 0.08 -0.14 0.00 | 0.70 1.35 | 2.22 1.89", "N1 | 0.70 0.58 1.71 | -0.03 0.10 0.03 | 0.02 0.07 | -2.14 -2.25", "N2 | 0.70 0.58 -1.71 | -0.03 0.10 -0.03 | 0.02 0.07 | -2.14 -2.25", "N3 | -0.46 -1.90 0.00 | -0.03 -0.12 0.00 | 0.03 0.04 | -2.14 -2.21", "N4 | -1.85 0.81 0.00 | 0.01 -0.04 0.00 | 0.05 0.05 | -2.18 -2.24", "N5 | 2.25 -1.60 0.00 | -0.02 0.00 0.00 | 0.00 0.02 | -2.37 -2.38", "Si1 | 2.05 1.59 1.50 | -0.01 0.01 0.00 | 0.03 0.05 | 3.19 3.19", "Si2 | 2.05 1.59 -1.51 | -0.01 0.01 0.00 | 0.03 0.05 | 3.19 3.19"]}, "curves_in_HSE06": {"columns": "x | Q in u½Å | the cell's energy in eV above its own minimum, of Nb_Si(0) | of Nb_Si(-1). Brackets mark a point that the curve leaves out, as one charge's electrons are changing their state there or before it, and a dash one that wasn't obtained.", "points": ["-2.11 | -4.09 | 2.609 | –", "-1.55 | -3.00 | 1.401 | –", "-1.01 | -1.95 | 0.596 | (2.203)", "-0.48 | -0.93 | 0.137 | 1.302", "0.00 | 0.00 | 0.000 | 0.618", "0.25 | 0.49 | 0.038 | 0.353", "0.50 | 0.97 | 0.152 | 0.159", "0.75 | 1.46 | 0.343 | 0.040", "1.00 | 1.94 | 0.611 | 0.000", "1.47 | 2.85 | 1.318 | 0.144", "1.95 | 3.79 | (2.283) | 0.601", "2.45 | 4.76 | – | 1.396", "2.99 | 5.80 | – | 2.591"]}, "host_crystal": {"primitive_cell_Å": ["0.0000 0.0000 -2.9061", "3.8027 -6.5865 0.0000", "-7.6055 0.0000 0.0000"], "supercell_matrix": [[0, 2, 1], [0, 1, -1], [-4, -1, 0]], "nearest_image_Å": 13.2, "means_over_directions_in_r²SCAN": {"optical_permittivity": 4.02, "static_permittivity": 7.75, "mean_longitudinal_optical_phonon_meV": 130}, "masses_of_one_band_and_valley_in_HSE06": {"electron": {"density_of_states": 0.71, "harmonic_mean": 0.47}, "hole": {"density_of_states": 1.0, "harmonic_mean": 0.96}}}, "run_times": ["HSE06 relaxation and search for lower electronic states in our DFT code, 3 runs (168 atoms): 21 to 37 s each on one H200.", "HSE06 in our DFT code: both charges' relaxations, the points of both curves, and the searches for lower electronic states (168 atoms): 194 s on one H200.", "HSE06 relaxation of the perfect supercell, and band edges in the primitive cell, in our DFT code (168 atoms): 27 s on one H200.", "HSE06 electron–phonon couplings with the band edges in our DFT code (168 atoms): 106 s on one H200.", "DD-r²SCAN in our DFT code: both charges' relaxations, the points of both curves, and the searches for lower electronic states (168 atoms): 208 s on one H200.", "DD-r²SCAN relaxation of the perfect supercell, and band edges in the primitive cell, in our DFT code (168 atoms): 17 s on one H200.", "HISS in our DFT code: both charges' relaxations, the points of both curves, and the searches for lower electronic states (168 atoms): 223 s on one H200.", "HISS relaxation of the perfect supercell, and band edges in the primitive cell, in our DFT code (168 atoms): 37 s on one H200.", "r²SCAN in our DFT code: both charges' relaxations, the points of both curves, and the searches for lower electronic states (168 atoms): 584 s on 32 vCPUs (AMD EPYC).", "r²SCAN relaxation of the perfect supercell, and band edges in the primitive cell, in our DFT code (168 atoms): 12 s on 32 vCPUs (AMD EPYC)."]}